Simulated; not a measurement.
{"formula": "Ti3CoTe", "space_group": "P2_1/m", "property": "Bader charges", "method": {"name": "r²SCAN, with Bader's analysis of the density", "program": "our DFT code", "known_error": "In our tests on over 100 crystals, our DFT code's and VASP's mean charges of an element differed by 0.01 e in the median, and by about 0.3 e at most, in perchlorates, where our DFT code's match a calculation with all the electrons."}, "notes": ["Sites are numbered by element in the order of the structure's list, and are given only where an element's atoms differ by 0.05 e or more.", "A Bader charge is not an oxidation state: in a salt it's usually smaller, and in an alloy it also counts how the atoms share the space.", "Our own script averages the atoms' charges, and gives any maximum of the density on a bond between two like atoms of a non-metal or metalloid to those atoms.", "Electrons between the atoms, as in an electride, count as an atom's unless the density has a maximum there.", "The values leave out spin–orbit coupling."], "caution": "The crystal's structure or ground state is in some doubt; see the notes after the results.", "structure": {"cell": {"a": 7.041, "b": 3.753, "c": 7.136, "beta": 114.65}, "sites": [["Ti", "2e", 0.0241, 0.25, 0.2113], ["Ti", "2e", 0.3254, 0.25, 0.9145], ["Ti", "2e", 0.6877, 0.25, 0.408], ["Co", "2e", 0.0843, 0.25, 0.5948], ["Te", "2e", 0.6719, 0.25, 0.7993]], "relaxed_in": "r²SCAN", "starting_structure": "a calculated one from the Alexandria database"}, "values": {"mean_charges_e": {"Ti": 1.05, "Co": -1.57, "Te": -1.6}, "charges_of_unlike_sites_e": {"Ti1": 1.17, "Ti2": 0.82, "Ti3": 1.17}, "mean_basin_volumes_Å3": {"Ti": 12.4, "Co": 17.5, "Te": 31.0}}, "ground_state": {"method": "r²SCAN", "program": "our DFT code", "energy_above_hull_meV_per_atom": 125, "magnetic_order": "ferromagnetic", "kind_of_order_is_decided_in_this_method": false}, "notes_on_the_results": {"notes": ["The remaining notes are on the crystal's structure and ground state.", "The magnetic order is undecided, since the lowest states are too close to rank with confidence. DFT often gives a metal weak moments that the real one lacks, so this one's may not be real."]}, "run_times": {"this_property": ["Our DFT code, r²SCAN single point with Bader charges (10 atoms, 560 k-points, spin-polarised): 1.7 min on 16 vCPUs (AMD EPYC)."]}}